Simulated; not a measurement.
{"formula": "HfNiBi", "space_group": "Pmma", "property": "relaxed structure and formation energy", "method": {"name": "r²SCAN+rVV10", "program": "dft", "known_error": "On layered crystals in our tests, it missed measured formation enthalpies by 0.08 eV per atom and volumes by 1.9% on average. Its competing phases and elements may have used one too. Put on one zero, their energies agreed within 0.13 meV per atom in nine of ten, but about one magnetic run in fifty ended in another state."}, "notes": ["A learned potential took the relaxation's first steps, and DFT finished it. No distortion of lower symmetry was looked for, except any that an order of spins or orbitals brings, so the crystal may be unstable against one.", "The values with spin–orbit coupling rest on a further run, with no atom moved. All the others leave it out.", "The hull is built from a list of measured and predicted phases of these elements, in the same method. Most of those were relaxed by a learned potential and then loosely by DFT, which in a few left the potential's cell as it was.", "In our tests the cohesive energies of 22 transition metals missed by 0.4 eV per atom on average, and a compound carries its elements' errors in proportion.", "Without spin–orbit coupling, which lowers free atoms of Tl, Pb, Bi and Po, the cohesive energy is too high.", "The states at the Fermi level are averaged over about 0.1 eV.", "The formation energy is relative to hcp Hf, ferromagnetic fcc Ni and rhombohedral Bi."], "values": {"formation_energy_eV_per_atom": -0.396, "energy_above_hull_meV_per_atom": 0, "cohesive_energy_eV_per_atom": 5.11, "band_gap_eV": 0.0, "states_at_fermi_level_per_eV_per_atom": 0.51, "unenhanced_sommerfeld_coefficient_mJ_per_K2_per_mol_of_atoms": 1.2, "density_g_per_cm3": 11.33, "volume_Å3_per_atom": 21.8, "magnetic_order": "none", "formation_energy_with_spin_orbit_eV_per_atom": -0.392, "band_gap_with_spin_orbit_eV": 0.0, "states_at_fermi_level_with_spin_orbit_per_eV_per_atom": 0.48, "dimensions_of_bonding": 2, "is_polar": false, "nearest_neighbours_Å": {"Ni–Ni": 2.45, "Hf–Ni": 2.64, "Ni–Bi": 2.7}, "neighbours": {"Hf": "6 Ni (2 at 2.64 and 4 at 2.67 Å), 2 Hf at 3.24 Å and 4 Bi at 3.27 Å", "Ni": "2 Ni at 2.45 Å, 6 Hf (2 at 2.64 and 4 at 2.67 Å) and 1 Bi at 2.70 Å", "Bi": "1 Ni at 2.70 Å, 2 Bi at 3.24 Å and 4 Hf at 3.27 Å"}, "lowest_mixture_of_other_formulas": [{"formula": "HfNi3", "space_group": "P6_3/mmc", "share_of_atoms": 0.444, "formation_energy_eV_per_atom": -0.508}, {"formula": "HfBi2", "space_group": "I4/mcm", "share_of_atoms": 0.286, "formation_energy_eV_per_atom": -0.211, "structure_is_from": "Alexandria"}, {"formula": "Hf8Bi9", "space_group": "P4/nmm", "share_of_atoms": 0.27, "formation_energy_eV_per_atom": -0.273, "structure_is_by_analogy": true}], "energy_above_that_mixture_meV_per_atom": -36}, "structure": {"cell": {"a": 4.009, "b": 3.237, "c": 10.079}, "sites": [["Hf", "2e", 0.25, 0, 0.1374], ["Ni", "2f", 0.25, 0.5, 0.9305], ["Bi", "2f", 0.25, 0.5, 0.6621]], "relaxed_in": "r²SCAN+rVV10", "before_relaxation": {"source": "a calculated one from the Alexandria database", "space_group": "Pmma", "cell": {"a": 3.984, "b": 3.32, "c": 10.238}, "sites": [["Hf", "2e", 0.25, 0, 0.136], ["Ni", "2f", 0.25, 0.5, 0.9297], ["Bi", "2f", 0.25, 0.5, 0.6616]]}}, "notes_on_the_results": {"notes": ["The strongest bonds, judged by their lengths, form layers, and the shortest contact between those is Bi–Bi at 3.83 Å.", "An estimate puts this formula's other structure higher. It rests on a stored DFT result in the DFT code's r²SCAN, shifted by a fit to the scale of the DFT code's r²SCAN+rVV10. Only the shift depends on a structure that a learned potential relaxed. The nearest is in space group Pnma, and is estimated to lie about 195 meV per atom higher.", "The relaxed crystal is itself among the listed phases, one from Alexandria.", "No lower state came from starting with parallel or opposed spins."]}, "run_times": {"relaxation_and_ground_state": ["The learned potential PET-OMat, first guess at the structure, which DFT may not use (6 atoms): 9 s on 4 vCPUs (Intel Xeon).", "r²SCAN+rVV10 single point, 13 runs: from 6 s (6 atoms, 252 k-points, light settings) to 70 s (12 atoms, 120 k-points, spin-polarised, light settings) on 4 vCPUs, summing to 5.5 min.", "r²SCAN+rVV10 relaxation, 2 runs (6 atoms): 62 s (704 k-points, 6 steps) and 1.8 min (288 k-points, 7 steps) on 4 vCPUs.", "r²SCAN+rVV10 single point with band energies (6 atoms, 336 k-points, bands at 302 k-points): 42 s on 4 vCPUs (Intel Xeon Platinum 8375C).", "r²SCAN+rVV10 single point with density of states (6 atoms, 189 k-points, 1,512-point k-mesh for the density of states): 27 s on 4 vCPUs (Intel Xeon Platinum 8259CL).", "r²SCAN+rVV10+SOC single point with density of states (6 atoms, 189 k-points, 1,512-point k-mesh for the density of states): 1.8 min on 4 vCPUs (Intel Xeon Platinum 8488C).", "Together these used 46 vCPU-minutes."]}}